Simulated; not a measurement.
{"material": "amorphous SiO₂/largely crystalline HfO₂ with an oxide layer of 75% Zr and 25% Ge", "family": "dipole layers between amorphous silica and largely crystalline hafnia", "design": {"dopant": "Zr", "codopant": "Ge", "share": 25}, "added_cations_1e14_per_cm2": {"Ge": 1.81, "Zr": 5.44}, "method": "Learned potentials made this structure. NEP89 quenched the two films, and PET-MAD relaxed them, and then, with every mass set to 25 u, melted the middle of the stack at 5000 K, held it at 3200 K for 4.5 ps, cooled it to 1400 K in 9 ps and then to 100 K, and relaxed it. r²SCAN at 500 eV (PAW, Γ point, dipole correction) then relaxed it for up to 12 steps, towards 0.12 eV/Å. Atoms tagged 0 stayed where the potentials put them, and those tagged 2 moved as one body. The undoped stacks' and crystalline oxides' values were calculated beforehand in the DFT code, with the same PAW files. A threshold shift is the vacuum step of a blank, which is the same stack with a layer of HfO₂, less this stack's.", "check_against_measurements": "This method missed its check: for six elements, differences between mean shifts were 0.32 V off, where 0.25 was allowed and predicting no change gives 0.44. That supports a large change's direction, and not its size. The other quantities are unchecked. No measured shift was compared for Ge. No measured shift was compared for Zr.", "limits": "There is no silicon channel, gate metal or fixed charge, and the layer was put at the interface by hand. The potentials have no explicit long-range electrostatics. PET-MAD's energies favour large dipoles more than r²SCAN's do, so it probably exaggerates differences between layers. The slab's free faces can set its gap. The melt's height is fixed by an assumed volume for each oxide, which the added thickness mostly repeats.", "note": "This is one small glass. Its step scatters from glass to glass by 0.6 to 1.2 V, depending on the layer, so only the mean of many is a prediction. A state's shares are as the DFT code divides it among the atoms, and another division would give other shares.", "zero_of_the_shifts": "The blank only adds HfO₂ to HfO₂, which should shift nothing, yet its vacuum step lies 0.26 ± 0.05 V from that of the stack with no layer, for an unknown cause. So the zero of these shifts is unsure by about that much, and those from the blank were mostly more negative than the measured ones. This layer's mean shift is negative from the blank and positive from the stack with no layer, so the calculation doesn't show which way it moves a threshold.", "threshold_shift_of_all_cells_V": {"mean": -0.097, "standard_error": 0.07, "cells": 127, "mean_from_the_stack_with_no_layer": 0.168}, "r2SCAN": {"vacuum_step_hafnia_less_silica_eV": -1.774, "slab_gap_eV": 4.104, "highest_filled_state_shares": {"O": 0.95, "Si": 0.01, "Hf": 0.01, "Ge": 0.0, "Zr": 0.03}, "lowest_empty_state_shares": {"O": 0.52, "Si": 0.0, "Hf": 0.2, "Ge": 0.11, "Zr": 0.17}, "threshold_shift_V": 0.775, "largest_force_left_eV_per_angstrom": 0.051, "dopants": {"Ge": {"effective_coordination_number": 4.29, "oxygen_bond_angstrom": 1.799, "share_of_its_oxygens_on_Si": 0.0, "share_of_its_oxygens_on_Hf": 0.67}, "Zr": {"effective_coordination_number": 4.4, "oxygen_bond_angstrom": 2.022, "share_of_its_oxygens_on_Si": 0.23, "share_of_its_oxygens_on_Hf": 0.5}}, "Si_O_Si_bridges": 45, "oxygens_on_one_Si": 6, "O_O_bonds": 0}, "structure_from_the_learned_potentials": {"cell_angstrom": [10.5, 10.5, 29.0], "elements": "O O Si Si Si Si O Si O O O Si O O O O O O O O Si Si Si Si O O O O O O O Si O O O O O O Si O Si O O O Si Si Si Si O O Si Si Si O O O Si O O O O O O Si Si Si O O O O O O Hf O O O Hf O Hf O O Hf Hf O Hf O O O O Hf O Hf Hf O O O O O O O O O O O O O O O O Hf O O Hf Hf O Hf O O O O Hf Hf Hf O Hf Hf Hf Hf O O O O O O Hf O O O O Hf Hf O O Hf O O O Ge Ge Zr O O O O O Zr Zr O Zr Zr Zr O O O O O O O", "tags": "010000111110011101010010010000100010011011011011111011111011000100110000112111222221222122211122112221212111111212222112121212211211222112112121111111111111111111111111", "positions_angstrom": [[1.488, 1.186, 6.904], [3.762, 1.386, 10.063], [5.208, 3.607, 6.248], [2.001, 6.512, 8.469], [0.108, 1.765, 7.598], [2.524, 10.424, 6.678], [0.005, 4.676, 12.139], [8.213, 0.624, 11.834], [3.67, 2.368, 12.687], [3.329, 10.274, 12.111], [6.926, 1.512, 11.384], [10.142, 4.735, 7.898], [2.964, 9.984, 8.197], [9.735, 8.029, 9.598], [4.752, 9.51, 10.079], [8.048, 0.19, 13.394], [0.076, 7.246, 5.104], [6.022, 6.286, 12.017], [6.92, 10.474, 6.116], [7.094, 7.788, 10.172], [5.449, 0.636, 6.45], [6.545, 5.991, 6.389], [4.314, 3.817, 13.049], [3.738, 6.014, 6.113], [5.057, 3.62, 7.864], [6.462, 3.766, 9.984], [7.717, 6.801, 5.634], [5.443, 2.107, 5.771], [2.614, 6.814, 5.28], [1.752, 9.341, 5.746], [1.827, 7.331, 9.86], [5.653, 4.68, 8.927], [9.348, 0.839, 7.089], [1.266, 7.563, 7.473], [8.039, 7.932, 12.711], [9.539, 5.99, 7.078], [3.376, 6.123, 7.698], [5.584, 9.152, 12.689], [9.336, 4.63, 10.997], [9.103, 8.836, 6.219], [4.386, 9.126, 11.619], [0.202, 1.637, 9.197], [10.342, 3.314, 7.118], [9.676, 1.275, 11.615], [6.833, 3.133, 11.426], [9.23, 7.217, 6.033], [3.14, 1.307, 11.591], [7.391, 6.996, 11.557], [4.646, 5.581, 9.851], [9.427, 4.382, 9.37], [0.42, 0.931, 10.643], [4.172, 0.146, 9.075], [4.525, 6.15, 11.369], [8.349, 3.562, 11.734], [8.559, 6.011, 11.145], [3.685, 5.021, 12.155], [0.606, 8.259, 10.46], [7.96, 9.428, 8.313], [1.591, 1.676, 11.445], [8.323, 9.891, 10.833], [6.523, 4.466, 5.822], [3.907, 4.44, 5.685], [3.986, 0.092, 5.93], [8.286, 8.768, 9.704], [1.427, 7.761, 5.856], [8.323, 10.082, 6.887], [5.872, 3.604, 12.625], [3.83, 7.598, 11.569], [5.176, 6.732, 5.922], [1.083, 5.178, 8.509], [6.45, 5.825, 8.04], [5.37, 0.556, 8.07], [9.374, 4.172, 18.535], [2.214, 5.576, 16.475], [7.583, 4.156, 22.073], [5.649, 7.042, 16.177], [7.568, 1.426, 19.703], [9.331, 5.478, 20.218], [7.584, 7.936, 23.452], [0.588, 6.69, 21.871], [4.084, 4.161, 22.083], [5.834, 5.272, 22.357], [4.082, 7.939, 23.458], [2.158, 1.09, 15.76], [5.834, 0.028, 22.365], [0.584, 4.16, 22.083], [9.333, 1.391, 23.845], [2.435, 0.191, 20.216], [2.333, 1.395, 23.852], [4.083, 2.691, 23.476], [5.834, 1.393, 23.843], [2.325, 9.444, 18.529], [7.54, 6.743, 19.675], [10.169, 2.76, 14.713], [2.334, 9.088, 23.889], [2.334, 3.84, 23.896], [4.071, 4.324, 14.557], [9.27, 0.245, 20.074], [9.33, 3.836, 23.894], [0.586, 9.414, 22.073], [4.076, 1.442, 21.89], [9.374, 8.034, 19.704], [2.332, 6.645, 23.836], [5.792, 0.392, 20.324], [7.582, 1.438, 21.887], [9.672, 5.342, 16.484], [8.044, 2.604, 17.846], [5.843, 5.632, 20.297], [4.084, 5.524, 18.235], [4.228, 6.86, 19.733], [3.965, 8.358, 18.003], [4.072, 6.69, 21.872], [9.196, 9.558, 18.202], [0.586, 7.938, 23.457], [5.836, 9.084, 23.884], [2.334, 0.034, 22.37], [7.584, 9.41, 22.066], [2.251, 8.024, 19.903], [0.707, 7.976, 17.535], [4.082, 9.415, 22.073], [4.312, 5.474, 16.174], [0.583, 2.691, 23.477], [4.135, 1.501, 19.834], [9.335, 6.641, 23.825], [0.573, 1.638, 19.712], [9.334, 5.271, 22.357], [2.333, 5.278, 22.361], [0.525, 6.94, 19.845], [9.319, 2.748, 20.002], [5.837, 3.837, 23.895], [9.436, 0.035, 16.463], [0.626, 0.064, 18.394], [5.832, 6.644, 23.823], [0.585, 1.443, 21.89], [7.584, 2.689, 23.473], [2.383, 5.488, 20.227], [7.804, 7.88, 17.705], [9.332, 9.081, 23.882], [8.298, 7.96, 15.145], [7.661, 6.224, 16.136], [9.335, 0.028, 22.366], [5.932, 8.007, 19.543], [7.582, 6.684, 21.869], [2.312, 4.331, 18.521], [0.615, 3.031, 18.166], [0.595, 5.542, 18.409], [0.416, 6.622, 14.746], [0.657, 6.409, 16.577], [3.581, 1.65, 16.521], [5.943, 8.849, 17.519], [5.246, 1.698, 16.008], [0.255, 9.838, 14.065], [2.491, 2.747, 19.81], [0.359, 7.834, 11.986], [0.845, 9.878, 10.403], [9.949, 4.612, 14.099], [6.202, 2.964, 17.216], [7.704, 5.368, 18.169], [9.945, 8.114, 13.699], [0.177, 0.9, 15.252], [6.921, 9.222, 14.13], [5.716, 2.616, 19.144], [5.989, 9.717, 15.781], [6.19, 4.618, 16.195], [7.348, 10.406, 18.322], [3.682, 0.575, 17.994], [8.185, 5.294, 14.379], [3.645, 3.304, 17.209]]}, "structure_after_r2SCAN": {"cell_angstrom": [10.5, 10.5, 29.0], "elements": "O O Si Si Si Si O Si O O O Si O O O O O O O O Si Si Si Si O O O O O O O Si O O O O O O Si O Si O O O Si Si Si Si O O Si Si Si O O O Si O O O O O O Si Si Si O O O O O O Hf O O O Hf O Hf O O Hf Hf O Hf O O O O Hf O Hf Hf O O O O O O O O O O O O O O O O Hf O O Hf Hf O Hf O O O O Hf Hf Hf O Hf Hf Hf Hf O O O O O O Hf O O O O Hf Hf O O Hf O O O Ge Ge Zr O O O O O Zr Zr O Zr Zr Zr O O O O O O O", "tags": "010000111110011101010010010000100010011011011011111011111011000100110000112111222221222122211122112221212111111212222112121212211211222112112121111111111111111111111111", "positions_angstrom": [[1.488, 1.186, 6.904], [3.771, 1.369, 10.07], [5.208, 3.607, 6.248], [2.001, 6.512, 8.469], [0.108, 1.765, 7.598], [2.524, 10.424, 6.678], [0.14, 4.508, 12.004], [8.235, 0.537, 11.801], [3.717, 2.285, 12.662], [3.376, 10.204, 12.109], [6.983, 1.425, 11.256], [10.142, 4.735, 7.898], [2.964, 9.984, 8.197], [9.767, 7.981, 9.528], [4.762, 9.483, 10.058], [8.039, 0.163, 13.372], [0.076, 7.246, 5.104], [6.091, 6.211, 12.012], [6.92, 10.474, 6.116], [7.157, 7.682, 10.141], [5.449, 0.636, 6.45], [6.545, 5.991, 6.389], [4.429, 3.695, 12.994], [3.738, 6.014, 6.113], [5.057, 3.62, 7.864], [6.517, 3.754, 9.932], [7.717, 6.801, 5.634], [5.443, 2.107, 5.771], [2.614, 6.814, 5.28], [1.752, 9.341, 5.746], [1.888, 7.337, 9.849], [5.653, 4.68, 8.927], [9.348, 0.839, 7.089], [1.266, 7.563, 7.473], [8.113, 7.83, 12.688], [9.539, 5.99, 7.078], [3.376, 6.123, 7.698], [5.675, 9.108, 12.642], [9.4, 4.536, 10.951], [9.103, 8.836, 6.219], [4.448, 9.077, 11.6], [0.227, 1.615, 9.2], [10.342, 3.314, 7.118], [9.695, 1.188, 11.599], [6.909, 3.043, 11.324], [9.23, 7.217, 6.033], [3.16, 1.23, 11.588], [7.467, 6.9, 11.531], [4.653, 5.547, 9.871], [9.417, 4.34, 9.328], [0.441, 0.877, 10.629], [4.172, 0.146, 9.075], [4.58, 6.097, 11.393], [8.418, 3.459, 11.665], [8.648, 5.922, 11.166], [3.774, 4.95, 12.191], [0.62, 8.212, 10.417], [7.96, 9.428, 8.313], [1.609, 1.588, 11.469], [8.363, 9.77, 10.849], [6.523, 4.466, 5.822], [3.907, 4.44, 5.685], [3.986, 0.092, 5.93], [8.314, 8.704, 9.669], [1.427, 7.761, 5.856], [8.323, 10.082, 6.887], [5.962, 3.485, 12.539], [3.896, 7.544, 11.6], [5.176, 6.732, 5.922], [1.083, 5.178, 8.509], [6.45, 5.825, 8.04], [5.37, 0.556, 8.07], [9.669, 3.744, 18.355], [2.531, 5.266, 16.341], [7.914, 3.694, 21.904], [5.978, 6.724, 16.104], [7.86, 1.019, 19.514], [9.662, 5.021, 20.058], [7.915, 7.474, 23.283], [0.919, 6.228, 21.702], [4.414, 3.699, 21.914], [6.165, 4.81, 22.187], [4.412, 7.477, 23.289], [2.424, 0.716, 15.587], [6.165, -0.434, 22.196], [0.914, 3.698, 21.913], [9.664, 0.929, 23.676], [2.808, -0.28, 20.047], [2.663, 0.933, 23.683], [4.414, 2.229, 23.307], [6.164, 0.931, 23.673], [2.644, 8.991, 18.376], [7.876, 6.325, 19.534], [10.369, 2.496, 14.612], [2.664, 8.626, 23.72], [2.664, 3.378, 23.726], [4.284, 4.098, 14.526], [9.579, -0.183, 19.904], [9.661, 3.374, 23.725], [0.917, 8.952, 21.903], [4.407, 0.98, 21.72], [9.704, 7.598, 19.585], [2.663, 6.183, 23.667], [6.106, -0.049, 20.148], [7.913, 0.976, 21.718], [9.974, 4.968, 16.302], [8.319, 2.23, 17.662], [6.178, 5.18, 20.129], [4.394, 5.065, 18.125], [4.556, 6.423, 19.594], [4.288, 7.893, 17.904], [4.402, 6.228, 21.703], [9.528, 9.141, 18.068], [0.916, 7.476, 23.288], [6.166, 8.622, 23.715], [2.664, -0.428, 22.201], [7.914, 8.948, 21.897], [2.56, 7.574, 19.755], [0.986, 7.592, 17.404], [4.413, 8.953, 21.904], [4.624, 5.219, 16.106], [0.914, 2.229, 23.308], [4.446, 1.058, 19.655], [9.666, 6.179, 23.655], [0.875, 1.211, 19.549], [9.664, 4.809, 22.187], [2.664, 4.816, 22.192], [0.843, 6.489, 19.686], [9.62, 2.31, 19.819], [6.167, 3.375, 23.726], [9.745, -0.259, 16.405], [0.962, -0.374, 18.279], [6.162, 6.182, 23.654], [0.916, 0.981, 21.721], [7.914, 2.227, 23.304], [2.677, 5.029, 20.067], [8.123, 7.498, 17.606], [9.663, 8.619, 23.713], [8.487, 7.764, 15.094], [7.94, 5.925, 16.02], [9.666, -0.434, 22.196], [6.256, 7.572, 19.44], [7.913, 6.222, 21.7], [2.61, 3.883, 18.364], [0.914, 2.594, 17.99], [0.9, 5.115, 18.225], [0.666, 6.364, 14.63], [0.952, 6.04, 16.43], [3.877, 1.226, 16.334], [6.252, 8.491, 17.454], [5.512, 1.372, 15.736], [0.326, 9.627, 13.936], [2.788, 2.294, 19.648], [0.374, 7.684, 11.904], [0.859, 9.826, 10.391], [10.194, 4.356, 13.978], [6.471, 2.58, 17.0], [8.049, 4.994, 18.008], [10.076, 7.858, 13.676], [0.417, 0.648, 15.161], [7.049, 9.088, 14.059], [6.021, 2.156, 18.938], [6.084, 9.371, 15.737], [6.482, 4.29, 16.076], [7.672, 10.002, 18.16], [4.011, 0.126, 17.792], [8.455, 5.128, 14.218], [3.934, 2.848, 17.088]]}, "run_times": ["melt and quench of 2 cells with the learned potential PET-MAD, 64 runs (168 atoms): 2,061 to 4,903 s each on 4 vCPUs (AMD EPYC, Intel Xeon).", "r²SCAN relaxation, 128 runs (168 atoms): 101 to 600 s each on 16 vCPUs (AMD EPYC, Intel Xeon).", "HSE06 single point, 4 runs (168 atoms): 434 to 776 s each on 16 vCPUs (AMD EPYC, Intel Xeon)."]}